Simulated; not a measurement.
{"formula": "Sc4InC2As", "space_group": "P-6m2", "property": "electric field gradients and quadrupole couplings", "method": {"name": "r²SCAN", "program": "dft", "known_error": "In our tests on 74 crystals, 83 quadrupole couplings of various elements lay typically 10% from the measured ones, and within 25% four times in five, though small ones can be far off."}, "notes": ["The gradients are for atoms at rest. Vzz is the tensor's principal value of largest size. A coupling is the size of eQVzz/h, for the isotope's tabulated quadrupole moment Q (Stone, IAEA, INDC(NDS)-0833, 2021). A site's number counts its element's sites in the structure's order.", "Spin–orbit coupling is left out, which can move the gradients at and beside In. In our tests it moved some heavy elements' by next to nothing, and Bi's in Bi₂Se₃ by over half."], "caution": "Some of these results are doubtful; see the notes after them.", "values": {"sites": {"Sc1": {"Vzz_1e21_V_per_m2": -0.02}, "Sc2": {"Vzz_1e21_V_per_m2": 1.34, "asymmetry": 0.0, "isotope": "45Sc", "quadrupole_coupling_size_MHz": 7.11, "highest_NQR_line_MHz": 1.52}, "In": {"Vzz_1e21_V_per_m2": -32.0, "asymmetry": 0.0, "isotope": "115In", "quadrupole_coupling_size_MHz": 598, "highest_NQR_line_MHz": 99.7}, "C": {"Vzz_1e21_V_per_m2": 0.33, "asymmetry": 0.0}, "As": {"Vzz_1e21_V_per_m2": -21.2, "asymmetry": 0.0, "Vzz_axis": "along c", "isotope": "75As", "quadrupole_coupling_size_MHz": 159, "highest_NQR_line_MHz": 79.6}}}, "structure": {"cell": {"a": 3.366, "c": 14.232}, "sites": [["Sc", "2g", 0, 0, 0.3557], ["Sc", "2h", "1/3", "2/3", 0.1836], ["In", "1a", 0, 0, 0], ["C", "2i", "2/3", "1/3", 0.2687], ["As", "1d", "1/3", "2/3", 0.5]], "relaxed_in": "r²SCAN", "starting_structure": "a calculated one from the Open Quantum Materials Database"}, "ground_state": {"method": "r²SCAN", "program": "dft", "energy_above_hull_meV_per_atom": 76, "magnetic_order": "none"}, "notes_on_the_results": {"notes": ["By Löwdin's projections, As's p orbital along the axis of Vzz holds 1.48 electrons, and the two across it 1.18 each on average. These counts move charge from anions to cations, so they compare only between sites with like neighbours, and to about 0.03 electron. In our tests such counts followed large changes of a gradient, but not always those of about 10%.", "At Sc1, Sc2, In and C, a coarser mesh of k-points may change the gradient by up to a quarter, or by 0.04 × 10²¹ V/m² where it is small.", "At Sc1 the asymmetry comes out as 0.00, and 45Sc's coupling and highest NQR line as 0.132 and 0.028 MHz. Only Vzz is given as a value, and it shows only that the gradient is near zero, since in a metal so small a one may be mostly the k-mesh's noise."]}, "run_times": {"this_property": ["r²SCAN single point with electric field gradients (8 atoms, 3,456 k-points): 14 s on 16 vCPUs (AMD EPYC).", "r²SCAN single point with electric field gradients (8 atoms, 1,805 k-points): 22 s on 4 vCPUs (AMD EPYC).", "r²SCAN single point (8 atoms, 900 k-points): 27 s on 4 vCPUs (AMD EPYC).", "Together these used 7.0 vCPU-minutes."]}}